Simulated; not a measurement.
{"series": "Wet etching of SiH(SiH₃)₂–SiH₃, with 1 further water molecule", "what_changes": "the etchant", "about": "These values are gathered from the members' own records, and the series may have further members that aren't given here. A pair of members is compared in the methods that have both. The methods disagree on it if two put it in opposite orders, each by more than any stated margin, and it's otherwise too close to tell if one is within that margin. Signs are counted likewise. A percentage is null where the mean size is within the margin. Agreement between methods doesn't show that they're right.", "quantities": [{"quantity": "the free-energy barrier at 25 °C, in kJ/mol, as the largest rise from the separate reactants, their complex or an intermediate", "methods_and_checks": ["Each cluster is a free molecule, whose name gives the bond that breaks after a dash, or as atoms 1 and 2 of its SMILES, and one step's rate isn't a film's etch rate. The functionals' values are def2-TZVPD single points by PySCF 2.15.1, in SMD water unless another continuum is named, on B3LYP-D4's structures, which a learned potential proposed, and with B3LYP-D4's vibrations. Any CCSD(T) is Psi4 1.11's DLPNO, with MP2's correction to the basis limit and ωB97M-V's solvation. The separate reactants are the cluster alone, and the etchant with its waters, each at 1 mol/L but for water, which is pure. Every method's barrier is along the path whose top is the lowest found by ωB97M-V, though it may start from a minimum beside that path, and every method's highest free energy is on that same path, which needn't be the lowest by the other methods. These calculations missed their check against measurements. ωB97M-V's barriers are 13 kJ/mol (17%) off on average for molecules in water, and order 49 of 53 clearly different pairs rightly, but its differences are about as far off as the measured ones are large. Against films' etch rates it's 27 kJ/mol (30%) off for Si, Ge and their compounds, and 44 (54%) too low for metals' oxides. It orders only 24 of 35 clear pairs of films rightly, and wrongly makes nitride faster than silica in dilute HF, and Ge slower than Si in H₂O₂.", {"for": ["OH⁻", "F⁻", "HF₂⁻", "HO₂⁻, as an oxidant"], "about": "The continuum alone hydrates a small ion too weakly, so with few waters the separate reactants lie too high, by tens of kJ/mol where there are none, and the levels above them are too low. The barrier can still be much higher, with so little water to carry a proton or hydrate the group that leaves."}, {"for": ["OH⁻"], "about": "Water's own path also runs in such a bath, so a barrier above water's doesn't mean that this etchant slows the step."}, {"for": ["H₂O₂, as an oxidant", "HO₂⁻, as an oxidant"], "about": "In our oxidations by peroxides, ωB97M-V is on average 14 kJ/mol (about 12% of the barrier) above CCSD(T) at 100 highest saddles whose O–O is over 1.7 Å, by up to 49, but on average level with it at 292 shorter ones. So a barrier with a long O–O is probably too high, and its choice between two mechanisms with unlike O–O lengths is unreliable."}, {"for": ["H₂O₂, as an oxidant", "HO₂⁻, as an oxidant"], "about": "The products' complex is the lowest oxidised form that was found, which may lie further steps beyond the last saddle."}], "members": [{"member": "water", "note": "Direct. Its record lists a doubt.", "ωB97M-V": 163.0, "PBE0-D3(BJ)": 160.5, "r²SCAN-D4": 159.2, "LC-ωPBE-D3(BJ)": 176.8, "CCSD(T)": 177.9, "ωB97M-V in C-PCM": 166.1}, {"member": "OH⁻", "note": "Associative.", "ωB97M-V": 32.1, "PBE0-D3(BJ)": 38.6, "r²SCAN-D4": 33.8, "LC-ωPBE-D3(BJ)": 40.9, "CCSD(T)": 39.9, "ωB97M-V in C-PCM": 32.6}, {"member": "HF", "note": "Associative.", "ωB97M-V": 159.6, "PBE0-D3(BJ)": 163.9, "r²SCAN-D4": 160.4, "LC-ωPBE-D3(BJ)": 176.0, "CCSD(T)": 178.5, "ωB97M-V in C-PCM": 187.0}, {"member": "F⁻", "note": "Associative.", "ωB97M-V": 71.3, "PBE0-D3(BJ)": 84.7, "r²SCAN-D4": 79.1, "LC-ωPBE-D3(BJ)": 97.0, "CCSD(T)": 83.9, "ωB97M-V in C-PCM": 70.1}, {"member": "HF₂⁻", "note": "Associative. Its record lists a doubt.", "ωB97M-V": 115.5, "PBE0-D3(BJ)": 127.1, "r²SCAN-D4": 121.8, "LC-ωPBE-D3(BJ)": 140.0, "CCSD(T)": 125.9, "ωB97M-V in C-PCM": 114.3}, {"member": "H₂O₂, as an oxidant", "note": "Oxidation in several steps.", "ωB97M-V": 138.9, "PBE0-D3(BJ)": 142.1, "LC-ωPBE-D3(BJ)": 149.5, "ωB97M-V in C-PCM": 151.2}, {"member": "HO₂⁻, as an oxidant", "note": "Oxidation in several steps.", "ωB97M-V": 29.6, "PBE0-D3(BJ)": 35.0, "r²SCAN-D4": 27.9, "LC-ωPBE-D3(BJ)": 52.2, "CCSD(T)": 33.3, "ωB97M-V in C-PCM": 21.4}]}, {"quantity": "the path's highest free energy above the separate reactants at 25 °C, in kJ/mol", "methods_and_checks": ["Each cluster is a free molecule, whose name gives the bond that breaks after a dash, or as atoms 1 and 2 of its SMILES, and one step's rate isn't a film's etch rate. The functionals' values are def2-TZVPD single points by PySCF 2.15.1, in SMD water unless another continuum is named, on B3LYP-D4's structures, which a learned potential proposed, and with B3LYP-D4's vibrations. Any CCSD(T) is Psi4 1.11's DLPNO, with MP2's correction to the basis limit and ωB97M-V's solvation. The separate reactants are the cluster alone, and the etchant with its waters, each at 1 mol/L but for water, which is pure. Every method's barrier is along the path whose top is the lowest found by ωB97M-V, though it may start from a minimum beside that path, and every method's highest free energy is on that same path, which needn't be the lowest by the other methods. These calculations missed their check against measurements. ωB97M-V's barriers are 13 kJ/mol (17%) off on average for molecules in water, and order 49 of 53 clearly different pairs rightly, but its differences are about as far off as the measured ones are large. Against films' etch rates it's 27 kJ/mol (30%) off for Si, Ge and their compounds, and 44 (54%) too low for metals' oxides. It orders only 24 of 35 clear pairs of films rightly, and wrongly makes nitride faster than silica in dilute HF, and Ge slower than Si in H₂O₂.", {"for": ["OH⁻", "F⁻", "HF₂⁻", "HO₂⁻, as an oxidant"], "about": "The continuum alone hydrates a small ion too weakly, so with few waters the separate reactants lie too high, by tens of kJ/mol where there are none, and the levels above them are too low. The barrier can still be much higher, with so little water to carry a proton or hydrate the group that leaves."}, {"for": ["OH⁻"], "about": "Water's own path also runs in such a bath, so a barrier above water's doesn't mean that this etchant slows the step."}, {"for": ["H₂O₂, as an oxidant", "HO₂⁻, as an oxidant"], "about": "In our oxidations by peroxides, ωB97M-V is on average 14 kJ/mol (about 12% of the barrier) above CCSD(T) at 100 highest saddles whose O–O is over 1.7 Å, by up to 49, but on average level with it at 292 shorter ones. So a barrier with a long O–O is probably too high, and its choice between two mechanisms with unlike O–O lengths is unreliable."}, {"for": ["H₂O₂, as an oxidant", "HO₂⁻, as an oxidant"], "about": "The products' complex is the lowest oxidised form that was found, which may lie further steps beyond the last saddle."}], "members": [{"member": "water", "ωB97M-V": 163.0, "PBE0-D3(BJ)": 160.5, "r²SCAN-D4": 159.2, "LC-ωPBE-D3(BJ)": 176.8, "CCSD(T)": 177.9, "ωB97M-V in C-PCM": 166.1}, {"member": "OH⁻", "ωB97M-V": 32.1, "PBE0-D3(BJ)": 38.6, "r²SCAN-D4": 33.8, "LC-ωPBE-D3(BJ)": 40.9, "CCSD(T)": 39.9, "ωB97M-V in C-PCM": 32.6}, {"member": "HF", "ωB97M-V": 159.6, "PBE0-D3(BJ)": 163.9, "r²SCAN-D4": 160.4, "LC-ωPBE-D3(BJ)": 176.0, "CCSD(T)": 178.5, "ωB97M-V in C-PCM": 187.0}, {"member": "F⁻", "ωB97M-V": 71.3, "PBE0-D3(BJ)": 84.7, "r²SCAN-D4": 79.1, "LC-ωPBE-D3(BJ)": 97.0, "CCSD(T)": 83.9, "ωB97M-V in C-PCM": 70.1}, {"member": "HF₂⁻", "ωB97M-V": 115.5, "PBE0-D3(BJ)": 127.1, "r²SCAN-D4": 121.8, "LC-ωPBE-D3(BJ)": 140.0, "CCSD(T)": 125.9, "ωB97M-V in C-PCM": 114.3}, {"member": "H₂O₂, as an oxidant", "ωB97M-V": 138.9, "PBE0-D3(BJ)": 142.1, "LC-ωPBE-D3(BJ)": 149.5, "ωB97M-V in C-PCM": 151.2}, {"member": "HO₂⁻, as an oxidant", "ωB97M-V": 29.6, "PBE0-D3(BJ)": 35.0, "r²SCAN-D4": 27.9, "LC-ωPBE-D3(BJ)": 52.2, "CCSD(T)": 33.3, "ωB97M-V in C-PCM": 18.1}]}, {"quantity": "the free energy of the whole reaction with the neutral reagent, between separate molecules with no explicit water at 25 °C, in kJ/mol", "methods_and_checks": ["Each cluster is a free molecule, whose name gives the bond that breaks after a dash, or as atoms 1 and 2 of its SMILES, and one step's rate isn't a film's etch rate. The functionals' values are def2-TZVPD single points by PySCF 2.15.1, in SMD water unless another continuum is named, on B3LYP-D4's structures, which a learned potential proposed, and with B3LYP-D4's vibrations. Any CCSD(T) is Psi4 1.11's DLPNO, with MP2's correction to the basis limit and ωB97M-V's solvation. The separate reactants are the cluster alone, and the etchant with its waters, each at 1 mol/L but for water, which is pure.", "Against eight measured equilibria, ωB97M-V's net reactions are 28 kJ/mol (109%) too favourable for the four in which HF replaces a borate's OH, and 6 (47%) off on average for the rest.", {"for": ["HF"], "about": "Against the NBS tables (Wagman et al., J. Phys. Chem. Ref. Data 11, Suppl. 2, 1982), ωB97M-V in SMD hydrates a lone HF 14 kJ/mol (43%) too weakly, and a water 4 kJ/mol (16%) too strongly, which by itself makes the side with HF too high."}], "members": [{"member": "water", "ωB97M-V": -60.4, "PBE0-D3(BJ)": -39.5, "r²SCAN-D4": -52.9, "LC-ωPBE-D3(BJ)": -45.9, "CCSD(T)": -53.1, "ωB97M-V in C-PCM": -64.4}, {"member": "HF", "ωB97M-V": -92.4, "PBE0-D3(BJ)": -68.5, "r²SCAN-D4": -85.0, "LC-ωPBE-D3(BJ)": -76.4, "CCSD(T)": -84.6, "ωB97M-V in C-PCM": -93.7}, {"member": "H₂O₂, as an oxidant", "ωB97M-V": -477.9, "PBE0-D3(BJ)": -451.6, "r²SCAN-D4": -464.6, "LC-ωPBE-D3(BJ)": -467.2, "CCSD(T)": -485.8, "ωB97M-V in C-PCM": -480.0}], "agreement": {"margin": 4.0, "all methods": {"on_each_member's_sign": {"agree": 3, "disagree": 0}, "on_each_pair's_order": {"agree": 3, "disagree": 0}}, "PBE0-D3(BJ) against ωB97M-V": {"on_each_member's_sign": {"agree": 3, "disagree": 0}, "on_each_pair's_order": {"agree": 3, "disagree": 0}, "mean_difference": 23.7, "mean_absolute_difference_as_percent_of_the_mean_size": 11.3, "mean_absolute_difference_in_changes_between_members_as_percent_of_their_mean_size": 1.3}, "r²SCAN-D4 against ωB97M-V": {"on_each_member's_sign": {"agree": 3, "disagree": 0}, "on_each_pair's_order": {"agree": 3, "disagree": 0}, "mean_difference": 9.4, "mean_absolute_difference_as_percent_of_the_mean_size": 4.5, "mean_absolute_difference_in_changes_between_members_as_percent_of_their_mean_size": 1.4}, "LC-ωPBE-D3(BJ) against ωB97M-V": {"on_each_member's_sign": {"agree": 3, "disagree": 0}, "on_each_pair's_order": {"agree": 3, "disagree": 0}, "mean_difference": 13.7, "mean_absolute_difference_as_percent_of_the_mean_size": 6.5, "mean_absolute_difference_in_changes_between_members_as_percent_of_their_mean_size": 1.3}, "CCSD(T) against ωB97M-V": {"on_each_member's_sign": {"agree": 3, "disagree": 0}, "on_each_pair's_order": {"agree": 3, "disagree": 0}, "mean_difference": 2.4, "mean_absolute_difference_as_percent_of_the_mean_size": 3.6, "mean_absolute_difference_in_changes_between_members_as_percent_of_their_mean_size": 3.8}, "ωB97M-V in C-PCM against ωB97M-V": {"on_each_member's_sign": {"agree": 3, "disagree": 0}, "on_each_pair's_order": {"agree": 3, "disagree": 0}, "mean_difference": -2.47, "mean_absolute_difference_as_percent_of_the_mean_size": 1.2, "mean_absolute_difference_in_changes_between_members_as_percent_of_their_mean_size": 0.6}}}]}